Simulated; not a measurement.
{"formula": "La3In3AlGe2", "space_group": "P-62m", "property": "Bader charges", "method": {"name": "r²SCAN, with Bader's analysis of the density", "program": "our DFT code", "known_error": "In our tests on over 100 crystals, our DFT code's and VASP's mean charges of an element differed by 0.01 e in the median, and by about 0.3 e at most, in perchlorates, where our DFT code's match a calculation with all the electrons."}, "notes": ["A Bader charge is not an oxidation state: in a salt it's usually smaller, and in an alloy it also counts how the atoms share the space.", "Our own script averages the atoms' charges, and gives any maximum of the density on a bond between two like atoms of a non-metal or metalloid to those atoms.", "Electrons between the atoms, as in an electride, count as an atom's unless the density has a maximum there."], "values": {"mean_charges_e": {"La": 1.31, "In": -0.43, "Al": 0.01, "Ge": -1.32}, "mean_basin_volumes_Å3": {"La": 24.4, "In": 26.8, "Al": 18.7, "Ge": 28.6}}, "structure": {"cell": {"a": 7.715, "c": 4.449}, "sites": [["La", "3f", 0.4018, 0, 0], ["In", "3g", 0.753, 0, 0.5], ["Al", "1a", 0, 0, 0], ["Ge", "2d", "1/3", "2/3", 0.5]], "relaxed_in": "r²SCAN", "starting_structure": "a calculated one from the Alexandria database"}, "ground_state": {"method": "r²SCAN", "program": "our DFT code", "energy_above_hull_meV_per_atom": 75, "magnetic_order": "none"}, "run_times": {"this_property": ["Our DFT code, r²SCAN single point with Bader charges (9 atoms, 539 k-points): 23 s on 4 vCPUs (AMD EPYC)."]}}